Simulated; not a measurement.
{"formula": "NaAl5Ti2O12", "space_group": "Pbam", "property": "orbital make-up of the electronic states", "method": {"name": "r²SCAN, with Löwdin's projections of the states", "program": "our DFT code", "known_error": "In our tests on 61 crystals, our DFT code and VASP agreed within 0.05 eV on a centre and 1 point on a share nine times in ten, but another choice of orbitals often changes a share by 10 to 60% of itself, and typically moves a centre by 0.1 eV, or by 0.3 for an early metal's d and 0.7 for a metal's p."}, "notes": ["Our DFT code projects the states on free atoms' orbitals, made orthogonal by Löwdin's method, and our own script averages over energy, so counts and shares are approximate.", "A shell's centre is the mean energy of the middle 80% of its filled states, over all its element's atoms, and its marks are the means around their 10% and 90% points. Its count includes its share of the bonds, so a formally empty shell has one too.", "What a shell has below the lowest energy that is counted, as in the 2s bands of N, O and F, is left out, so its count can be short.", "Energies are from the valence-band top, and states are counted down to −12 eV. A shell may have gaps between its marks, so its centre is a mean and needn't be a level. Weight in a distant band can pull a mark far out, and the centre too.", "The shares of the highest filled and the lowest empty state are means over any states that are degenerate with them. Those within 0.3 eV can differ, since a flatter band nearby can outweigh that state.", "The rest of the states lies in shells that aren't named, such as most elements' outer s, or in no orbital, as between the atoms. Most metals' empty p shells aren't projected on, so their neighbours' counts and shares take in part of that weight.", "The remaining notes are on the crystal's structure and ground state.", "In a wide-gap oxide of Ti, V, Nb, Ta, Mo or W, the gap in r²SCAN is typically 0 to 15% below the measured edge of absorption, by our tests."], "values": {"filled_shells": {"Al 3p": {"electrons_per_atom": 0.7, "centre_eV": -3.69, "lower_mark_eV": -5.3, "upper_mark_eV": -1.8}, "Ti 3d": {"electrons_per_atom": 1.9, "centre_eV": -3.1, "lower_mark_eV": -5.1, "upper_mark_eV": -1.2}, "O 2p": {"electrons_per_atom": 5.1, "centre_eV": -2.47, "lower_mark_eV": -5.0, "upper_mark_eV": -0.7}}, "shares_within_0.3_eV_of_the_valence_band_top_percent": {"O 2p": 96, "Ti 3d": 2, "Al 3p": 1, "the rest": 1}, "shares_within_0.3_eV_of_the_conduction_band_bottom_percent": {"Ti 3d": 84, "O 2p": 12, "Al 3p": 1, "the rest": 3}, "shares_of_the_highest_filled_state_percent": {"O 2p": 97, "Ti 3d": 1, "Al 3p": 1, "the rest": 1}, "shares_of_the_lowest_empty_state_percent": {"Ti 3d": 82, "O 2p": 13, "Al 3p": 1, "the rest": 5}}, "structure": {"cell": {"a": 9.074, "b": 15.354, "c": 2.915}, "sites": [["Na", "2a", 0, 0, 0], ["Al", "2d", 0, 0.5, 0.5], ["Al", "4g", 0.1877, 0.3533, 0], ["Al", "4h", 0.0137, 0.8014, 0.5], ["Ti", "4g", 0.2328, 0.6428, 0], ["O", "4g", 0.1077, 0.5506, 0], ["O", "4g", 0.1051, 0.2472, 0], ["O", "4g", 0.1175, 0.8521, 0], ["O", "4h", 0.141, 0.7049, 0.5], ["O", "4h", 0.1317, 0.4058, 0.5], ["O", "4h", 0.131, 0.1053, 0.5]], "relaxed_in": "r²SCAN", "starting_structure": "a measured one from the Crystallography Open Database"}, "ground_state": {"method": "r²SCAN", "program": "our DFT code", "energy_above_hull_meV_per_atom": 0, "magnetic_order": "none"}, "run_times": {"this_property": ["Our DFT code, r²SCAN single point with density of states (40 atoms, 81 k-points, 456-point k-mesh for the density of states): 69 s on 16 vCPUs (AMD EPYC)."]}}